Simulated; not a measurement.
{"formula": "KCoNpN3", "space_group": "P-1", "property": "a calculation that gave no result", "of": {"calculation": "an absorption spectrum", "settings": {"gap": "HSE06", "wavelength": 589, "thickness": 500}}, "method": {"name": "an absorption spectrum, for the crystal as relaxed in r²SCAN", "program": "dft"}, "notes": ["The remaining notes are on the crystal's structure and ground state.", "One of its competing phases is an azide, and r²SCAN makes azides too stable beside N₂. So an azide can seem stable though the real one would release energy by giving off N₂.", "A partly filled 5f shell has several states in r²SCAN, and a calculation can end in one that is up to 0.1 eV per atom above the lowest, with another gap and another ranking of the magnetic orders. An order of the 5f electrons can distort a crystal far more here than it really does: in our tests it strained a cubic one by 3.5%.", "The ground state's moments on neptunium are the spins alone, without the orbital moments that spin–orbit coupling brings. The real moments on neptunium, and their order, may be quite different, or they may vanish.", "r²SCAN can choose the wrong magnetic order, or give one to a crystal that really has none.", "r²SCAN puts the magnetic metals Cr, Fe and Co too low in energy beside many of their compounds, so this crystal's energy above the hull may be too high."], "caution": "The crystal's structure or ground state is in some doubt; see the notes after the results.", "structure": {"cell": {"a": 3.457, "b": 7.607, "c": 7.993, "alpha": 75.17, "beta": 89.35, "gamma": 87.03}, "sites": [["K", "2i", 0.2345, 0.1938, 0.2771], ["Co", "2i", 0.2417, 0.073, 0.9044], ["Np", "2i", 0.2675, 0.6642, 0.3408], ["N", "2i", 0.1962, 0.1615, 0.6572], ["N", "2i", 0.269, 0.8455, 0.0554], ["N", "2i", 0.2862, 0.5212, 0.6388]], "relaxed_in": "r²SCAN", "starting_structure": "a calculated one from the Alexandria database"}, "ground_state": {"method": "r²SCAN", "program": "dft", "energy_above_hull_meV_per_atom": 63, "magnetic_order": "antiferromagnetic"}, "notes_on_the_results": {"notes": ["It was stopped before it finished.", "The remaining notes are on the crystal's structure and ground state.", "The crystal's relaxation began in space group P2_1/m with 12 atoms in the primitive cell, and didn't keep that symmetry.", "Against the structure on which the magnetic orders were first compared, the lowest one's relaxation strains the crystal by up to 2.9% and shifts atoms by up to 0.19 Å.", "Calculated moments can open a gap as narrow as this crystal's in one that is really a metal, as r²SCAN's do in TaSe₂, though a real gap may also be wider."]}, "run_times": {"this_calculation": ["r²SCAN single point with independent-particle optics, unfinished (24 atoms, 96 k-points, 150 empty bands, spin-polarised): 5.0 h on 16 vCPUs (Intel Xeon)."]}}